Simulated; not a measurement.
{"formula": "SmAuAs2", "space_group": "Pnma", "property": "electric field gradients and quadrupole couplings", "method": {"name": "r²SCAN", "program": "our DFT code", "known_error": "These runs use's own PAW data, which differ from the ground state's."}, "notes": ["The gradients are for atoms at rest. Vzz is the tensor's principal value of largest size. A coupling is the size of eQVzz/h, for the isotope's tabulated quadrupole moment Q (Stone, IAEA, INDC(NDS)-0833, 2021). A site's number counts its element's sites in the structure's order.", "Spin–orbit coupling is left out, which can move the gradients at and beside Au. In our tests it moved some heavy elements' by next to nothing, and Bi's in Bi₂Se₃ by over half.", "In our tests on five metals of lanthanides with 4f in the core, each relaxed in both codes, our DFT code's and VASP's gradients at atoms other than the lanthanide and Pt differed by up to a quarter, and small ones and their asymmetries by more.", "Any hyperfine field from the 4f moments of Sm is left out.", "The remaining notes are on the crystal's structure and ground state.", "Sm is calculated as trivalent, with its 4f electrons held in the core, so their moment and levels are left out. Its PAW file is pslibrary's, regenerated with an added f projector that was set by agreement with VASP.", "The ground state's values with spin–orbit coupling are our DFT code's without it, plus the changes that VASP finds in r²SCAN, since our DFT code can't add it with our PAW files that hold 4f electrons in the core."], "caution": "Some of these results are doubtful; see the notes after them.", "values": {"sites": {"Sm": {"Vzz_1e21_V_per_m2": null}, "Au": {"Vzz_1e21_V_per_m2": 12.0, "asymmetry": 0.08, "Vzz_axis": "at 85° to its shortest bond (to As)", "isotope": "197Au", "quadrupole_coupling_size_MHz": 159, "highest_NQR_line_MHz": 79.4}, "As1": {"Vzz_1e21_V_per_m2": -30.0, "asymmetry": 0.34, "isotope": "75As", "quadrupole_coupling_size_MHz": 226, "highest_NQR_line_MHz": 115}, "As2": {"Vzz_1e21_V_per_m2": 17.7, "asymmetry": 0.36, "isotope": "75As", "quadrupole_coupling_size_MHz": 133, "highest_NQR_line_MHz": 67.8}}}, "structure": {"cell": {"a": 20.801, "b": 4.009, "c": 4.1}, "sites": [["Sm", "4c", 0.1164, 0.25, 0.225], ["Au", "4c", 0.2443, 0.25, 0.6618], ["As", "4c", 0.0023, 0.25, 0.6979], ["As", "4c", 0.3427, 0.25, 0.2327]], "relaxed_in": "r²SCAN", "starting_structure": "a calculated one from the Materials Project"}, "ground_state": {"method": "r²SCAN", "program": "our DFT code", "energy_above_hull_meV_per_atom": 56, "magnetic_order_without_4f_moments": "none"}, "notes_on_the_results": {"notes": ["In 10²¹ V/m², Vzz comes out as +5.39 (asymmetry 0.17) at Sm. That isn't given as a value, since the 4f electrons are frozen as a round shell, which leaves out their own gradient.", "Among the atoms of Au, Vzz lies along 2 different directions.", "By Löwdin's projections in our DFT code, Au's d orbitals hold 9.69 electrons, and dxy + dx²−y² − (dxz + dyz)/2 − dz² is −0.01, with z along the axis of Vzz. These counts move charge from anions to cations, so they compare only between sites with like neighbours, and to about 0.03 electron. A positive imbalance makes Vzz more positive, but uneven p orbitals, which aren't counted, often outweigh it.", "The gradient at Au is less sure than the known error says. Those of linear gold(I) were 11 to 38% too small, and those of square-planar gold(III) up to 1.9 mm/s off, most of all where the measured one is near zero.", "At As1 and As2, a coarser mesh of k-points may change the gradient by up to a quarter, or by 0.04 × 10²¹ V/m² where it is small."]}, "run_times": {"this_property": ["Our DFT code, r²SCAN single point with electric field gradients (16 atoms, 624 k-points): 2.2 min on 4 vCPUs (Intel Xeon).", "Our DFT code, r²SCAN single point with electric field gradients on a coarser k-mesh as a check (16 atoms, 264 k-points): 3.3 min on 4 vCPUs (Intel Xeon).", "Our DFT code, r²SCAN single point (16 atoms, 264 k-points): 24 s on 16 vCPUs (AMD EPYC).", "Together these used 29 vCPU-minutes."]}}